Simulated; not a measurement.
{"formula": "Na3AmSb2", "space_group": "P-3m1", "property": "orbital make-up of the electronic states", "method": {"name": "r²SCAN+rVV10, with Löwdin's projections of the states", "program": "our DFT code", "known_error": "In our tests on 61 crystals, our DFT code and VASP agreed within 0.05 eV on a centre and 1 point on a share nine times in ten, but another choice of orbitals often changes a share by 10 to 60% of itself, and typically moves a centre by 0.1 eV, or by 0.3 for an early metal's d and 0.7 for a metal's p."}, "notes": ["Our DFT code projects the states on free atoms' orbitals, made orthogonal by Löwdin's method, and our own script averages over energy, so counts and shares are approximate.", "A shell's centre is the mean energy of the middle 80% of its filled states, over all its element's atoms, and its marks are the means around their 10% and 90% points. Its count includes its share of the bonds, so a formally empty shell has one too.", "Energies are from the Fermi level, and states are counted down to −12 eV, or −17 for Am 6d, Sb 5s and Sb 5p. A shell may have gaps between its marks, so its centre is a mean and needn't be a level. Weight in a distant band can pull a mark far out, and the centre too.", "In reality the 5f states of Am are much changed by spin–orbit coupling and by correlation, which are left out, so their figures are only a rough guide.", "Densities of states are of both spins, and are converged to about 5%, except beside narrow peaks and in dips. Those at the Fermi level are averaged over about 0.1 eV, so beside a steep edge they take in its tail.", "The rest of the states lies in shells that aren't named, such as most elements' outer s, or in no orbital, as between the atoms. Most metals' empty p shells aren't projected on, so their neighbours' counts and shares take in part of that weight.", "The d shell of Am is wide enough to take in part of the neighbours' states, so its weight in the filled states and at the Fermi level can be too high.", "These states are calculated without spin–orbit coupling, which would split Sb 5p.", "The remaining notes are on the crystal's structure and ground state.", "Nearly all the compounds of Am from which the hull is built are copies of like elements' compounds, so a missing competing phase is likelier than usual.", "A partly filled 5f shell has several states in r²SCAN, and a calculation can end in one that is up to 0.1 eV per atom above the lowest, with another gap and another ranking of the magnetic orders. In our tests, r²SCAN's volumes for metals with moments on americium ran from 4 to 15% too large. In our tests against measurement, r²SCAN bound trivalent americium too weakly, by about 0.8 eV for each Am atom, and tetravalent by 0.4. So it can make americium divalent where it really isn't.", "The ground state's moments on americium are the spins alone, without the orbital moments that spin–orbit coupling brings. In trivalent americium, the usual kind, the orbital moment cancels the spin, so americium may really have no moment.", "DFT can miss strong correlation in the 5f bands of americium, so the real states at the Fermi level may be quite different.", "r²SCAN+rVV10 can give a metal moments that are too large, or that the real one lacks, and can choose the wrong order."], "values": {"filled_shells": {"Am 6d": {"electrons_per_atom": 1.9, "centre_eV": null, "lower_mark_eV": null, "upper_mark_eV": -0.7}, "Am 5f": {"electrons_per_atom": 6.7, "centre_eV": -0.56, "lower_mark_eV": -1.0, "upper_mark_eV": -0.3}, "Sb 5s": {"electrons_per_atom": 1.6, "centre_eV": -8.39, "lower_mark_eV": -8.8, "upper_mark_eV": -7.4}, "Sb 5p": {"electrons_per_atom": 4.1, "centre_eV": -1.48, "lower_mark_eV": -2.7, "upper_mark_eV": -0.5}}, "states_at_the_fermi_level_per_eV_per_atom": 0.45, "mean_states_per_eV_per_atom_in_ranges_from_the_fermi_level": {"−1.5 to 0 eV": 1.4, "−0.3 to 0 eV": 0.55, "0 to 0.3 eV": 0.32, "0 to 1.5 eV": 0.13}, "shares_at_the_fermi_level_percent": {"Am 5f": 46, "Sb 5p": 42, "Am 6d": 6, "the rest": 5}, "states_at_the_fermi_level_per_eV_per_atom_of_its_element": {"Am 6d": 0.17, "Am 5f": 1.26, "Sb 5s": 0.006, "Sb 5p": 0.57}}, "structure": {"cell": {"a": 5.033, "c": 7.423}, "sites": [["Na", "1a", 0, 0, 0], ["Na", "2d", "1/3", "2/3", 0.1736], ["Am", "1b", 0, 0, 0.5], ["Sb", "2d", "1/3", "2/3", 0.7203]], "relaxed_in": "r²SCAN+rVV10", "starting_structure": "a guess, made by putting other elements into another crystal's structure, with its cell estimated from like compounds, by learned potentials and a fit to DFT's volumes"}, "ground_state": {"method": "r²SCAN+rVV10", "program": "our DFT code", "energy_above_hull_meV_per_atom": 46, "magnetic_order": "antiferromagnetic"}, "notes_on_the_results": {"notes": ["Part of Am 6d lies far down, among the s bands, which pull its lower mark down to −8.4 eV, and can pull its centre too, which comes out at −2.57 eV, so neither is given as a value.", "Within 1.5 eV of the Fermi level the density of states, per eV and atom and averaged over about 0.1 eV, is highest (3.31) at −0.50 eV. It stays above half of that from −0.72 to −0.38 eV. Unaveraged, it is under 0.002, as in a gap or a very light band, from about +0.87 to +1.27 eV."]}, "run_times": {"this_property": ["Our DFT code, r²SCAN+rVV10 single point with density of states (12 atoms, 192 k-points, 1,125-point k-mesh for the density of states, spin-polarised): 1.9 min on 16 vCPUs (Intel Xeon)."]}}